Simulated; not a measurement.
{"formula": "Cs3Pr(PO4)2", "space_group": "P-3m1", "property": "relaxed structure and formation energy", "method": {"name": "r²SCAN", "program": "our DFT code", "known_error": "On compounds of trivalent lanthanides with 4f in the core in our tests, it missed measured volumes by 1.5% and five formation enthalpies by 0.1 eV per atom on average. Its competing phases and elements may have used any of our builds. Put on one zero, their energies agreed within 0.13 meV per atom in nine of ten, but about one magnetic run in fifty ended in another state."}, "notes": ["A learned potential took the relaxation's first steps, and DFT finished it. No distortion of lower symmetry was looked for, except any that an order of spins or orbitals brings, so the crystal may be unstable against one.", "The hull is built from a list of measured and predicted phases of these elements, in the same method. Most of those were relaxed by a learned potential and then loosely by DFT, which in a few left the potential's cell as it was.", "A label such as Cs1 counts that element's sites, in the structure's order.", "The formation energy is relative to bcc Cs, double hcp Pr, black P (measured enthalpies usually start from red P or else from white P, which lies higher) and O₂ molecules.", "Our list of phases has no other structure of this formula, so none was compared.", "Pr is calculated as trivalent, with its 4f electrons held in the core, so their moment and levels are left out. Its PAW file is pslibrary's, regenerated with an added f projector that was set by agreement with VASP.", "Holding 4f in the core leaves false steps in formation energy from one lanthanide to the next. In our tests against measurement, and relative to La₂O₃, the sesquioxides in plain r²SCAN are bound too weakly by 0.4 eV for each Pr, 0.25 for Nd and 0.1 for Sm, and too strongly by up to 0.1 for Tb to Er and 0.2 for Tm. Gd's and Lu's, with 4f in the valence, are 0.15 and 0.2 too weak on that scale. The steps are smaller in alloys. The energy above the hull mostly cancels these steps. A frozen 4f shell overstates the lanthanides' contraction. In our r²SCAN tests against measured cells, insulators' volumes were typically 2% too large with Pr or Nd and 1 to 2% too small with Dy to Tm, against 0.5% too large with Y, La or Lu. Pr's filled 4f level can really lie above the anions' bands, and narrow the gap greatly. Pr₂O₃'s measured optical gap is 3.9 eV (quoted by Boust et al., arXiv:2110.00400), while in our test HSE06 gave 5.3 with Pr's 4f shell frozen.", "The gap in r²SCAN is usually too narrow, unless a real 4f level lies inside it."], "values": {"formation_energy_eV_per_atom": -2.743, "energy_above_hull_meV_per_atom": 0, "band_gap_eV": 5.26, "gap_is_direct": false, "least_direct_gap_eV": 5.33, "density_g_per_cm3": 4.62, "volume_Å3_per_atom": 18.72, "magnetic_order_without_4f_moments": "none", "dimensions_of_bonding": 3, "is_polar": false, "nearest_neighbours_Å": {"P–O": 1.52, "Pr–O": 2.38, "Cs–O": 2.91}, "neighbours": {"Cs1": "12 O (6 at 3.53 and 6 at 3.55 Å)", "Cs2": "7 O (1 at 2.91 and 6 at 3.12 Å) [3 more O at 3.59 Å]", "Pr": "6 O at 2.38 Å [PrO₆ octahedron]", "P": "4 O (1 at 1.52 and 3 at 1.55 Å)", "O1": "1 P at 1.52 Å and 7 Cs (1 at 2.91, 3 at 3.53 and 3 at 3.59 Å)", "O2": "1 P at 1.55 Å, 1 Pr at 2.38 Å and 3 Cs (2 at 3.12 and 1 at 3.55 Å)"}, "shortest_distances_of_other_pairs_Å": {"Cs–P": 3.44, "Cs–Cs": 3.96}, "lowest_mixture_of_other_formulas": [{"formula": "Cs3PO4", "space_group": "Pnma", "share_of_atoms": 0.571, "formation_energy_eV_per_atom": -2.348, "structure_is_from": "the Materials Project"}, {"formula": "PrPO4", "space_group": "P2_1/c", "share_of_atoms": 0.429, "formation_energy_eV_per_atom": -3.246, "structure_is_from": "the Materials Project"}], "energy_above_that_mixture_meV_per_atom": -10}, "structure": {"cell": {"a": 5.913, "c": 8.653}, "sites": [["Cs", "1a", 0, 0, 0], ["Cs", "2d", "1/3", "2/3", 0.2311], ["Pr", "1b", 0, 0, 0.5], ["P", "2d", "1/3", "2/3", 0.7193], ["O", "2d", "1/3", "2/3", 0.8953], ["O", "6i", 0.1907, 0.8093, 0.658]], "relaxed_in": "r²SCAN", "before_relaxation": {"source": "a calculated one from the Alexandria database", "space_group": "P-3m1", "cell": {"a": 5.951, "c": 8.777}, "sites": [["Cs", "1a", 0, 0, 0], ["Cs", "2d", "1/3", "2/3", 0.229], ["Pr", "1b", 0, 0, 0.5], ["P", "2d", "1/3", "2/3", 0.7171], ["O", "2d", "1/3", "2/3", 0.8924], ["O", "6i", 0.1902, 0.8098, 0.6563]]}}, "notes_on_the_results": {"notes": ["Through its 6 O, Pr shares corners with 6 P. Through its 4 O, P shares corners with 3 Pr. That count leaves out Cs.", "The relaxed crystal is itself among the listed phases, one from Alexandria.", "No moments survive from a start with parallel spins.", "The band gap is indirect, from A to Γ. The least direct gap lies at Γ."]}, "run_times": {"relaxation_and_ground_state": ["The learned potential PET-OMat, first guess at the structure, which DFT may not use (14 atoms): 15 s on 4 vCPUs (AMD EPYC).", "Our DFT code, r²SCAN single point, 2 runs (14 atoms): 16 s (36 k-points, spin-polarised) and 22 s (240 k-points) on 4 vCPUs (Intel Xeon).", "Our DFT code, r²SCAN relaxation (14 atoms, 36 k-points, 5 steps): 22 s on 4 vCPUs (Intel Xeon).", "Our DFT code, r²SCAN single point with band energies, 2 runs (14 atoms, 36 k-points): 16 s (bands at 24 k-points) and 22 s (bands at 46 k-points) on 4 vCPUs (Intel Xeon).", "Together these used 7.5 vCPU-minutes."]}}